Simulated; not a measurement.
{"reaction": "SiH2I2 + NH3 → SiH2I(NH2) + HI", "what": "Exchange of I in diiodosilane with NH3, in the gas", "ligands": {"NH2": "amido"}, "about": "Each species is calculated as one uncharged molecule in vacuum, in its lowest form found, whatever its form in a real solid, liquid or vapour. Molecules are chosen to fill series, and some have never been made.", "series": ["Exchange of X in SiH2X2 with NH3, in the gas", "Exchange of I in SiH2I2 with a co-reactant, in the gas"], "method": {"program": "The DFT code, in Gaussian basis sets, with all electrons and scalar relativity (X2C).", "structures": "Shapes, conformers and spins were searched with the learned potential OrbMol-v2. The lowest few of each spin were then relaxed in PBE0-D3(BJ), which also gave the harmonic vibrations. That used x2c-TZVPPall on C and H, and the energies' basis on other atoms.", "energies": "Single points on those structures, each with a search for lower electronic states, in x2c-TZVPPall (quadruple zeta from K on) with added diffuse functions, and with no counterpoise correction. Open shells are unrestricted, and so is a singlet where that lowers it. Each species has the spin that is lowest in ωB97M-V, which is the main method. ωB97M(2) is a double hybrid.", "CCSD(T)": "On restricted Hartree–Fock orbitals, in x2c-TZVPPall, plus MP2's change on going to x2c-QZVPPall with added diffuse functions. Hf to Hg instead have cc-pwCVTZ-PP and cc-pwCVQZ-PP, with core potentials. The valence is correlated, with any shells just under it, and the rest is frozen. It isn't extrapolated to a complete basis.", "thermal_terms": "An ideal gas at 1 bar, of rigid rotors with PBE0-D3(BJ)'s unscaled harmonic vibrations. The entropy of modes under about 100 cm⁻¹ is damped by Grimme's formula. Only one conformer counts, so entropies and free energies of floppy molecules are rough. All the methods share these terms, and the spin–orbit shift.", "charges_and_bond_orders": "Intrinsic charges and spin populations come from the DFT code's own form of intrinsic atomic orbitals, and bond orders are Wiberg–Mayer indices in similar orbitals.", "spin_orbit_coupling": "Its shift is that of self-consistent two-component PBE0, in a triple-zeta basis with spin–orbit core potentials on heavy atoms. A light degenerate radical has its first-order lowering instead, and a free F, Cl or Br atom has its hydride's shift plus that lowering (an atom's from the DFT code's built-in PBE atom)."}, "check_against_measurements": "On 30 measured exchange enthalpies (nearly all the mean, per ligand, of replacing all of a centre's halides, methyls or hydrides with HF or water), ωB97M-V is off by a mean of 5 kJ/mol (11%), and passes the marks that were set beforehand. Its changes between like molecules are 19% off, and 58 of the 58 clear ones have the right sign. The other methods' mean errors are PBE0-D3(BJ) 15% on 32, r²SCAN-D4 10% on 32, ωB97M(2) 9.7%, CCSD(T) 7.6%. Cases that the two ωB97M functionals were probably fitted to don't count for those.", "check_of_the_search": "Of 139 random reactions that were searched again, with 2.5 times the effort and other random starts, 0 of 263 species and 2 of 32 saddles came out over 4 kJ/mol lower. The largest fall in a barrier was 41 kJ/mol (13%). The reaction enthalpies moved by a mean of 0.1 kJ/mol (0.04%). That leaves out 1 whose repeat hadn't ended.", "products_less_reactants": {"enthalpy_at_298_K_kJ_per_mol": {"ωB97M-V": 13.2, "PBE0-D3(BJ)": 21.9, "r²SCAN-D4": 16.1, "ωB97M(2)": 16.2, "CCSD(T)": 14.8}, "agreement": "The 5 values agree on its sign. They span 9 kJ/mol, or 66% of ωB97M-V's.", "its_parts_kJ_per_mol": {"ωB97M-V electronic energy": 23.0, "spin–orbit shift": 0.1, "PBE0-D3(BJ) zero-point energy": -9.5, "heating to 298 K": -0.5}, "PBE0-D3(BJ)_entropy_at_298_K_J_per_mol_K": 3, "ωB97M-V_Gibbs_energy_at_1_bar_kJ_per_mol": {"298 K": 12, "500 K": 11, "700 K": 9}, "D3(BJ)_dispersion's_part_of_PBE0's_value_kJ_per_mol": 2.3}, "barrier": {"path": "One step, in the reactant's spin, in which one molecule of the co-reactant binds to the centre, and passes a hydrogen to the leaving ligand's donor atom. No other mechanism was searched, and one may be faster. Any complex of the two reactants isn't calculated here. Where a Lewis acid meets a base such as NH3 or H2O, the barrier from their complex can be higher by 100 kJ/mol or more.", "search": "It's the lowest found in 16 tries with the learned potential OrbMol-v2, refined in PBE0-D3(BJ). It was followed downhill to both sides in PBE0-D3(BJ) too.", "check_against_measurements": "This kind of step is unchecked, as the check had no such case. A check on 9 measured activation energies (of β-hydride elimination from alkyls of B, Al and Ga, and of the decay of SiH4, Si2H6 and GeH4) missed its marks, as only 5 gave a saddle in PBE0. With ωB97M-V added for such saddles, 9 of the same cases give one, and ωB97M-V is off by a mean of 10 kJ/mol (6.3%), and most on Si2H6, whose saddle lies under its products. Its changes between like molecules are 83% off, and too few are clear for a verdict.", "from_the_separate_reactants_to_the_saddle_without_tunnelling": {"enthalpy_at_298_K_kJ_per_mol": {"ωB97M-V": 17.2, "PBE0-D3(BJ)": 6.8, "r²SCAN-D4": 0.7, "ωB97M(2)": 17.1, "CCSD(T)": 16.9}, "agreement": "The 5 values leave its sign open, as at least one is within 4 kJ/mol of zero. They span 17 kJ/mol, or 96% of ωB97M-V's.", "its_parts_kJ_per_mol": {"ωB97M-V electronic energy": 26.6, "spin–orbit shift": 0.8, "PBE0-D3(BJ) zero-point energy": -5.9, "heating to 298 K": -4.3}, "PBE0-D3(BJ)_entropy_at_298_K_J_per_mol_K": -142, "ωB97M-V_Gibbs_energy_at_1_bar_kJ_per_mol": {"298 K": 60, "500 K": 90, "700 K": 120}, "D3(BJ)_dispersion's_part_of_PBE0's_value_kJ_per_mol": -6.3}, "saddle_in_PBE0-D3(BJ)": {"imaginary_wavenumber_cm⁻¹": 388, "breaking": [{"bond": "N–H", "length_Å": 1.398, "order": 0.34}, {"bond": "Si–I", "length_Å": 4.049, "order": 0.0}], "forming": [{"bond": "I–H", "length_Å": 1.819, "order": 0.62}, {"bond": "Si–N", "length_Å": 1.769, "order": 0.78}], "moving_hydrogen's_intrinsic_charge_e": 0.16, "centre's_intrinsic_charge_e": 0.79, "atoms_Å": "Si 0.000 0.000 0.000; H -0.053 -1.294 -0.701; H 0.854 1.011 -0.645; I 0.778 -0.361 2.279; I -2.351 1.003 -3.141; N -1.646 0.648 -0.023; H -1.993 0.818 -1.366; H -2.356 0.034 0.362; H -1.754 1.564 0.400"}}, "rates": {"method": "Transition-state theory for this one path, with no tunnelling or recrossing, for a free precursor molecule in 100 Pa of the co-reactant. It's capped where the step or its reverse would outrun the collisions of hard spheres 5 Å across. Where the two bind by over about 90 kJ/mol, most of the precursor can be held as their complex, and reacts more slowly than this. It's the forward rate alone, in the high-pressure limit, so a small molecule at a reactor's pressure can be far slower, and a surface far faster. The rates aren't checked against measurements, and an error of 10 kJ/mol changes one 8-fold at 300 °C. The methods share their entropies, whose error can be tenfold too, and isn't in the spread.", "200 °C": {"log10_of_the_rate_per_s": {"ωB97M-V": 0.5, "PBE0-D3(BJ)": 1.7, "r²SCAN-D4": 2.3, "ωB97M(2)": 0.5, "CCSD(T)": 0.5}, "spread_across_methods_in_powers_of_ten": 1.8, "in_ωB97M-V": {"set_by": "the saddle", "ΔH_kJ_per_mol": 18, "log10_of_the_prefactor_of_exp(−ΔH/RT)_per_s": 2.5}}, "300 °C": {"log10_of_the_rate_per_s": {"ωB97M-V": 0.9, "PBE0-D3(BJ)": 1.8, "r²SCAN-D4": 2.4, "ωB97M(2)": 0.9, "CCSD(T)": 0.9}, "spread_across_methods_in_powers_of_ten": 1.5, "in_ωB97M-V": {"set_by": "the saddle", "ΔH_kJ_per_mol": 18, "log10_of_the_prefactor_of_exp(−ΔH/RT)_per_s": 2.6}}, "400 °C": {"log10_of_the_rate_per_s": {"ωB97M-V": 1.1, "PBE0-D3(BJ)": 2.0, "r²SCAN-D4": 2.4, "ωB97M(2)": 1.2, "CCSD(T)": 1.2}, "spread_across_methods_in_powers_of_ten": 1.3, "in_ωB97M-V": {"set_by": "the saddle", "ΔH_kJ_per_mol": 20, "log10_of_the_prefactor_of_exp(−ΔH/RT)_per_s": 2.7}}}, "species": [{"species": "SiH2I2", "name": "diiodosilane", "formula": "H2I2Si", "spin": "singlet", "starts_relaxed": {"by the learned potential": 16, "by DFT, until clearly higher": 3}, "in_PBE0-D3(BJ)": {"bonds_to_the_centre": [{"ligand": "H", "count": 2, "distances_Å": {"Si–H": 1.477}, "bond_order": 0.91, "relaxed_force_constant_N_per_m": 291, "ligand's_intrinsic_charge_e": -0.1}, {"ligand": "I", "count": 2, "distances_Å": {"Si–I": 2.431}, "bond_order": 1.0, "relaxed_force_constant_N_per_m": 188, "ligand's_intrinsic_charge_e": -0.15}], "angles_degrees": {"H–Si–H": [112], "H–Si–I": [108], "I–Si–I": [112]}, "centre's_charge_e": {"intrinsic": 0.5, "Bader": 2.46}, "dipole_moment_D": 0.81, "highest_filled_level_eV": -7.76, "orbital_gap_eV": 6.26, "zero_point_energy_kJ_per_mol": 49.0, "entropy_at_298_K_J_per_mol_K": 326, "strongest_harmonic_infrared_bands_[cm⁻¹,km/mol]": [[402, 82], [789, 325], [922, 105], [2246, 54], [2265, 41]], "atoms_Å": "Si 0.000 0.000 0.000; H 1.064 -0.823 -0.610; H 0.408 1.413 0.136; I -0.463 -0.875 2.220; I -1.961 -0.096 -1.434"}}, {"species": "NH3", "name": "ammonia", "formula": "H3N", "smiles": "N", "spin": "singlet"}, {"species": "SiH2I(NH2)", "name": "aminoiodosilane", "formula": "H4INSi", "spin": "singlet", "starts_relaxed": {"by the learned potential": 24, "by DFT, until clearly higher": 3}, "in_PBE0-D3(BJ)": {"bonds_to_the_centre": [{"ligand": "H", "count": 2, "distances_Å": {"Si–H": 1.477}, "bond_order": 0.92, "relaxed_force_constant_N_per_m": 292, "ligand's_intrinsic_charge_e": -0.12}, {"ligand": "I", "count": 1, "distances_Å": {"Si–I": 2.469}, "bond_order": 0.91, "relaxed_force_constant_N_per_m": 166, "ligand's_intrinsic_charge_e": -0.25}, {"ligand": "NH2", "count": 1, "distances_Å": {"Si–N": 1.705}, "bond_order": 0.95, "relaxed_force_constant_N_per_m": 419, "ligand's_intrinsic_charge_e": -0.33}], "angles_degrees": {"H–Si–H": [113], "H–Si–I": [106], "H–Si–N": [109], "I–Si–N": [115]}, "centre's_charge_e": {"intrinsic": 0.82, "Bader": 2.73}, "dipole_moment_D": 2.05, "highest_filled_level_eV": -7.46, "orbital_gap_eV": 6.97, "zero_point_energy_kJ_per_mol": 116.1, "entropy_at_298_K_J_per_mol_K": 315, "strongest_harmonic_infrared_bands_[cm⁻¹,km/mol]": [[473, 262], [853, 274], [866, 81], [926, 94], [2264, 77]], "atoms_Å": "Si 0.000 0.000 0.000; H -0.465 -0.991 -0.992; H 0.132 1.362 -0.557; I -1.797 0.143 1.688; N 1.521 -0.495 0.589; H 2.054 0.130 1.173; H 1.654 -1.450 0.879"}}, {"species": "HI", "name": "hydrogen iodide", "formula": "HI", "smiles": "I", "spin": "singlet"}], "run_times": ["search over shapes, conformers and spins, with the learned potential OrbMol-v2, 4 runs (2 to 7 atoms): 10 to 18 s each on 4 vCPUs (AMD EPYC, Intel Xeon).", "PBE0-D3(BJ) relaxations and vibrations, in the DFT code, 4 runs (2 to 7 atoms): 7 to 158 s each on 4 vCPUs (AMD EPYC).", "single points in four functionals, with PBE0's charges and bond orders, in the DFT code, 5 runs (2 to 9 atoms): 8 to 51 s each on 4 vCPUs (AMD EPYC).", "PBE0 single points without and with spin–orbit coupling, in the DFT code, 5 runs (2 to 9 atoms): 3 to 5 s each on 4 vCPUs (AMD EPYC).", "CCSD(T) in a triple-zeta basis, and MP2 in a quadruple-zeta one, in the DFT code, 2 runs (5 to 7 atoms): 9 to 12 s each on 8 vCPUs (AMD EPYC).", "CCSD(T) in a triple-zeta basis, and MP2 in a quadruple-zeta one, in the DFT code, 2 runs (2 to 4 atoms): 3 s each on 4 vCPUs (AMD EPYC).", "search for the saddle point, with the learned potential OrbMol-v2 (9 atoms): 86 s on 4 vCPUs (AMD EPYC).", "PBE0-D3(BJ) saddle search and vibrations, in the DFT code (9 atoms): 306 s on 4 vCPUs (AMD EPYC).", "CCSD(T) in a triple-zeta basis, and MP2 in a quadruple-zeta one, in the DFT code (9 atoms): 26 s on 16 vCPUs (AMD EPYC)."]}